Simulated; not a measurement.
{"material": "amorphous B₀.₉La₀.₁O₁.₅ on GaN", "family": "amorphous insulators on GaN and silicon carbide", "design": {"channel": "GaN", "host": "B", "guest": "La", "share": 0.1, "nitrogen": 0}, "what": "one cell of amorphous B₀.₉La₀.₁O₁.₅", "formula": "La5B45O75", "method": "Quenched from the melt with the learned potential PET-MAD, which also gave the vibrations, and relaxed with its cell in r²SCAN (our DFT code). The gap with vibrations is from one snapshot, so its difference from the gap at rest is noisy. A gap is at Γ. It passes over one filled level for every 20 anions, and up to as many empty ones that are spread over fewer than ten atoms. The optical permittivity is from r²SCAN in VASP.", "check_against_measurements": {"summary": "Barriers for holes were compared with 18 photoemission values from three groups, mostly of simple oxides on GaN. A change of insulator within one group's values was 0.63 eV off, against 1.03 eV for predicting no change, but among the metal oxides alone it was hardly better than predicting no change. Barriers for electrons failed the same check (1.6 eV off, no better than no change), and oxynitrides, the interface's own dipole and the other properties are unchecked.", "properties": {"barrier for holes": {"bar": "missed, with an error in a change of 0.63 eV, where 0.5 was allowed and predicting no change gives 1.03", "least_change_taken_as_resolved": "0.65 eV"}}, "failed": {"barrier for electrons": "an error in a change of 1.63 eV, against a bar of 0.50 and 1.60 for predicting no change"}}, "known_limit": "Against 12 measured cases on GaN and SiC, ten of this method's conduction edges were within about 0.8 eV, as often high as low. MgO's was about 3 eV too low, and that of an oxide of Al and Ti 1.5 eV too high. So a change in the barrier for electrons between insulators was no better than predicting none.", "caveats": ["By our own rule, a cell is partly crystallised if its cations' strongest Bragg peak is over half a perfect crystal's. Glassy ones have 0.15 to 0.4 of it, and some lie between.", "The hybrid's gaps of these glasses can miss those of real films by about 2 eV either way. Silica's is 9.9 eV against a measured 8.9 (Afanas'ev and Stesmans, 2000), and MgO's barriers on GaN are 2.3 eV for holes and 0.1 for electrons, against a measured 1.2 and 2.8 (Supardan and colleagues, 2019)."], "quench_ps": 14.7, "partly_crystallised": false, "density_g_cm3": 2.489, "optical_permittivity_zz": 2.337, "gap_ev": {"r2scan": 4.893, "hse06": 7.006, "dielectric_dependent_pbe0": 9.7, "dielectric_dependent_pbe0_with_vibrations": 9.132}, "cations": {"B": {"anions_around": 3.111, "median_bond_angstrom": 1.374}, "La": {"anions_around": 7.6, "median_bond_angstrom": 2.604}}, "largest_force_left_ev_angstrom": 0.043, "structure_from_learned_potential": {"lattice_angstrom": [[11.708, 0.0, 0.0], [0.0, 11.708, 0.0], [0.0, 0.0, 11.708]], "sites_fractional": [["La", 0.5888, 0.0837, 0.1411], ["O", 0.8974, 0.9865, 0.439], ["O", 0.1303, 0.4601, 0.5781], ["O", 0.3128, 0.183, 0.0094], ["O", 0.851, 0.7027, 0.2101], ["O", 0.0374, 0.4372, 0.846], ["O", 0.7669, 0.0204, 0.8929], ["B", 0.7457, 0.5842, 0.549], ["O", 0.7691, 0.5761, 0.6628], ["O", 0.6491, 0.1783, 0.3145], ["O", 0.2788, 0.677, 0.3169], ["O", 0.0508, 0.7365, 0.1906], ["O", 0.1998, 0.0518, 0.9049], ["O", 0.0487, 0.0782, 0.6533], ["B", 0.8293, 0.0975, 0.8369], ["O", 0.5559, 0.9217, 0.8189], ["B", 0.9273, 0.421, 0.8778], ["B", 0.0072, 0.015, 0.744], ["La", 0.5636, 0.1104, 0.4832], ["B", 0.0131, 0.4597, 0.2156], ["O", 0.4714, 0.2714, 0.0928], ["B", 0.789, 0.9769, 0.3902], ["B", 0.1463, 0.1971, 0.3878], ["B", 0.7838, 0.9141, 0.9574], ["B", 0.5234, 0.5162, 0.9667], ["La", 0.1689, 0.7999, 0.6742], ["B", 0.0482, 0.5411, 0.6107], ["O", 0.0752, 0.1743, 0.2949], ["O", 0.2856, 0.7125, 0.0297], ["B", 0.5533, 0.3653, 0.131], ["B", 0.7508, 0.461, 0.3692], ["B", 0.3927, 0.6303, 0.6304], ["O", 0.4083, 0.5614, 0.9736], ["O", 0.9026, 0.3451, 0.9654], ["B", 0.3286, 0.5802, 0.2757], ["La", 0.2204, 0.4505, 0.908], ["B", 0.6584, 0.2019, 0.7913], ["O", 0.7604, 0.5391, 0.2838], ["O", 0.6756, 0.7209, 0.3101], ["O", 0.753, 0.488, 0.4832], ["B", 0.9652, 0.3416, 0.0618], ["O", 0.949, 0.4837, 0.6446], ["B", 0.2837, 0.79, 0.2861], ["O", 0.9985, 0.8344, 0.3557], ["B", 0.0273, 0.26, 0.236], ["O", 0.9022, 0.2628, 0.569], ["B", 0.8538, 0.5113, 0.7082], ["O", 0.5722, 0.4485, 0.0427], ["O", 0.4859, 0.0156, 0.3054], ["O", 0.1641, 0.253, 0.8899], ["B", 0.7625, 0.6539, 0.269], ["B", 0.683, 0.2795, 0.2722], ["O", 0.2161, 0.6596, 0.8427], ["B", 0.451, 0.7897, 0.5033], ["B", 0.2502, 0.4643, 0.6017], ["O", 0.6025, 0.2982, 0.8249], ["O", 0.3868, 0.8425, 0.2707], ["O", 0.3006, 0.5738, 0.5899], ["O", 0.3415, 0.5651, 0.1597], ["B", 0.9929, 0.9232, 0.4327], ["O", 0.2662, 0.208, 0.6796], ["O", 0.6889, 0.2421, 0.5697], ["B", 0.3301, 0.3154, 0.6681], ["B", 0.3315, 0.2795, 0.45], ["O", 0.7109, 0.6866, 0.5074], ["O", 0.9024, 0.8821, 0.9613], ["O", 0.2349, 0.2698, 0.3761], ["O", 0.0178, 0.4441, 0.0973], ["B", 0.6213, 0.8281, 0.8417], ["B", 0.4358, 0.9214, 0.3424], ["O", 0.0315, 0.9054, 0.7557], ["O", 0.3568, 0.1653, 0.5065], ["O", 0.7129, 0.8246, 0.911], ["O", 0.0917, 0.9263, 0.0233], ["O", 0.6976, 0.9751, 0.4572], ["B", 0.5457, 0.6263, 0.7863], ["O", 0.2302, 0.854, 0.8921], ["O", 0.1878, 0.8548, 0.281], ["B", 0.0793, 0.8118, 0.2756], ["O", 0.446, 0.3051, 0.6996], ["B", 0.7956, 0.2535, 0.5671], ["O", 0.5954, 0.1069, 0.7583], ["O", 0.0849, 0.9389, 0.5036], ["B", 0.5662, 0.034, 0.8504], ["O", 0.945, 0.0898, 0.8148], ["O", 0.2657, 0.4108, 0.7213], ["O", 0.5113, 0.4182, 0.2344], ["B", 0.4042, 0.2549, 0.0007], ["O", 0.4325, 0.3093, 0.3872], ["B", 0.2225, 0.1639, 0.9329], ["O", 0.4319, 0.8984, 0.4626], ["O", 0.6601, 0.3014, 0.1578], ["B", 0.171, 0.9455, 0.9419], ["O", 0.9778, 0.2465, 0.129], ["O", 0.5819, 0.7338, 0.7807], ["B", 0.9758, 0.9193, 0.0404], ["O", 0.2392, 0.0219, 0.5993], ["O", 0.3138, 0.3624, 0.5502], ["O", 0.5243, 0.7207, 0.4447], ["O", 0.1223, 0.1484, 0.4904], ["O", 0.4691, 0.5846, 0.7043], ["O", 0.0262, 0.3678, 0.2845], ["O", 0.537, 0.0753, 0.9533], ["O", 0.7739, 0.9756, 0.2713], ["B", 0.435, 0.4042, 0.3186], ["B", 0.4879, 0.3078, 0.8064], ["O", 0.7757, 0.1961, 0.7987], ["B", 0.6374, 0.7115, 0.4199], ["B", 0.3493, 0.6192, 0.0581], ["O", 0.4122, 0.3218, 0.8996], ["B", 0.2876, 0.1286, 0.5947], ["O", 0.7447, 0.9446, 0.0798], ["O", 0.8401, 0.4673, 0.8154], ["O", 0.7447, 0.349, 0.3441], ["B", 0.8228, 0.9525, 0.1676], ["O", 0.9378, 0.9515, 0.1486], ["O", 0.0614, 0.6532, 0.615], ["La", 0.0568, 0.2786, 0.695], ["B", 0.1201, 0.044, 0.5573], ["B", 0.9616, 0.6662, 0.217], ["O", 0.5784, 0.5521, 0.8712], ["O", 0.393, 0.748, 0.5966], ["B", 0.2425, 0.7389, 0.9211], ["O", 0.9906, 0.5619, 0.2615], ["O", 0.36, 0.494, 0.3456]]}, "structure_after_r2scan": {"lattice_angstrom": [[11.951, -0.001, -0.207], [-0.001, 11.525, 0.14], [-0.207, 0.14, 11.536]], "sites_fractional": [["La", 0.5996, 0.074, 0.1429], ["O", 0.891, 0.9843, 0.4436], ["O", 0.1377, 0.462, 0.5557], ["O", 0.3183, 0.1776, 0.0074], ["O", 0.8295, 0.7053, 0.2206], ["O", 0.0507, 0.4549, 0.8542], ["O", 0.7705, 0.0141, 0.8917], ["B", 0.7559, 0.6002, 0.534], ["O", 0.8009, 0.6048, 0.6434], ["O", 0.6608, 0.1735, 0.3217], ["O", 0.2833, 0.671, 0.3161], ["O", 0.0291, 0.7112, 0.2156], ["O", 0.1826, 0.055, 0.9199], ["O", 0.0522, 0.0842, 0.6547], ["B", 0.8285, 0.0952, 0.8352], ["O", 0.5584, 0.9155, 0.8168], ["B", 0.9407, 0.4359, 0.8728], ["B", 0.0064, 0.0174, 0.7436], ["La", 0.565, 0.1081, 0.483], ["B", 0.9701, 0.453, 0.244], ["O", 0.4796, 0.2605, 0.0922], ["B", 0.7845, 0.9717, 0.3918], ["B", 0.151, 0.1949, 0.3809], ["B", 0.7878, 0.9039, 0.9551], ["B", 0.5288, 0.5161, 0.9704], ["La", 0.1721, 0.8098, 0.6755], ["B", 0.0634, 0.5478, 0.5903], ["O", 0.0812, 0.1687, 0.286], ["O", 0.2878, 0.7031, 0.0388], ["B", 0.561, 0.3548, 0.1299], ["B", 0.7427, 0.467, 0.3636], ["B", 0.3922, 0.6295, 0.6246], ["O", 0.417, 0.5616, 0.9834], ["O", 0.9094, 0.3557, 0.9561], ["B", 0.3609, 0.5937, 0.2802], ["La", 0.2367, 0.4591, 0.8984], ["B", 0.6579, 0.2013, 0.7926], ["O", 0.7169, 0.5457, 0.277], ["O", 0.647, 0.735, 0.2928], ["O", 0.7605, 0.4975, 0.477], ["B", 0.9447, 0.3517, 0.0681], ["O", 0.9684, 0.4931, 0.6331], ["B", 0.2706, 0.7875, 0.2904], ["O", 0.9863, 0.8234, 0.3724], ["B", 0.0185, 0.2549, 0.2374], ["O", 0.8943, 0.271, 0.5854], ["B", 0.8769, 0.5291, 0.6922], ["O", 0.5789, 0.4401, 0.041], ["O", 0.4831, 0.0177, 0.2978], ["O", 0.1712, 0.2592, 0.8856], ["B", 0.7314, 0.6617, 0.2619], ["B", 0.692, 0.2753, 0.2747], ["O", 0.2316, 0.6677, 0.84], ["B", 0.4458, 0.7945, 0.5019], ["B", 0.2548, 0.4621, 0.5851], ["O", 0.6018, 0.296, 0.8284], ["O", 0.3605, 0.8576, 0.2703], ["O", 0.3084, 0.5704, 0.5729], ["O", 0.4155, 0.6154, 0.1785], ["B", 0.9849, 0.9203, 0.4395], ["O", 0.2728, 0.2041, 0.6807], ["O", 0.6856, 0.2465, 0.5714], ["B", 0.3328, 0.3131, 0.6639], ["B", 0.3353, 0.2714, 0.4451], ["O", 0.7052, 0.6968, 0.4879], ["O", 0.9046, 0.8723, 0.9639], ["O", 0.2416, 0.2625, 0.3651], ["O", 0.9582, 0.4558, 0.1245], ["B", 0.6286, 0.8224, 0.8309], ["B", 0.4238, 0.9292, 0.3384], ["O", 0.0338, 0.9069, 0.7587], ["O", 0.3579, 0.1562, 0.5079], ["O", 0.7202, 0.8146, 0.9014], ["O", 0.0893, 0.9132, 0.0351], ["O", 0.6943, 0.9683, 0.4555], ["B", 0.5466, 0.6272, 0.7813], ["O", 0.2307, 0.858, 0.907], ["O", 0.1684, 0.8377, 0.2942], ["B", 0.0631, 0.7925, 0.2939], ["O", 0.4472, 0.3081, 0.6975], ["B", 0.7901, 0.2606, 0.576], ["O", 0.5969, 0.1051, 0.7554], ["O", 0.0797, 0.9435, 0.5051], ["B", 0.5687, 0.0293, 0.8484], ["O", 0.9397, 0.0903, 0.8074], ["O", 0.2665, 0.4102, 0.7102], ["O", 0.5206, 0.405, 0.2337], ["B", 0.4092, 0.2482, 0.9995], ["O", 0.4366, 0.2993, 0.3866], ["B", 0.2224, 0.1654, 0.9351], ["O", 0.4273, 0.906, 0.4613], ["O", 0.6676, 0.2916, 0.1567], ["B", 0.1654, 0.9436, 0.956], ["O", 0.9707, 0.2493, 0.1269], ["O", 0.5916, 0.7313, 0.7613], ["B", 0.9755, 0.908, 0.0479], ["O", 0.2357, 0.0183, 0.6028], ["O", 0.3153, 0.3567, 0.5413], ["O", 0.5144, 0.7243, 0.4428], ["O", 0.1243, 0.1553, 0.4892], ["O", 0.4647, 0.5823, 0.7058], ["O", 0.0056, 0.3545, 0.3006], ["O", 0.5422, 0.0689, 0.952], ["O", 0.7721, 0.9684, 0.2698], ["B", 0.4456, 0.3969, 0.3165], ["B", 0.4896, 0.3072, 0.8066], ["O", 0.7722, 0.1968, 0.8028], ["B", 0.622, 0.7221, 0.4072], ["B", 0.3756, 0.6303, 0.0689], ["O", 0.4156, 0.3201, 0.8981], ["B", 0.29, 0.1235, 0.5971], ["O", 0.7477, 0.929, 0.0773], ["O", 0.8586, 0.4824, 0.7995], ["O", 0.7512, 0.3526, 0.3421], ["B", 0.8231, 0.9395, 0.169], ["O", 0.9363, 0.9387, 0.1557], ["O", 0.0818, 0.6606, 0.5944], ["La", 0.0642, 0.2866, 0.6906], ["B", 0.118, 0.0486, 0.5581], ["B", 0.9319, 0.6552, 0.243], ["O", 0.5786, 0.5591, 0.8751], ["O", 0.3905, 0.7504, 0.5953], ["B", 0.2489, 0.7405, 0.928], ["O", 0.9444, 0.5497, 0.3016], ["O", 0.3769, 0.4916, 0.3398]]}, "run_times": ["r²SCAN and HSE06 on the channel's crystal in our DFT code (4 atoms): 11 s on 16 vCPUs (Intel Xeon).", "melt, quench and vibrations of the glass with PET-MAD, 6 runs (125 atoms): 1,026 to 1,188 s each on 4 vCPUs (Intel Xeon).", "r²SCAN relaxation of the glass in our DFT code, 6 runs (125 atoms): 302 to 1,343 s each on 16 vCPUs (AMD EPYC, Intel Xeon).", "levels of the glass in our DFT code, once with HSE06 and twice with dielectric-dependent PBE0, 6 runs (125 atoms): 295 to 780 s each on 16 vCPUs (Intel Xeon).", "melt and quench of the insulator on the channel with PET-MAD, 10 runs (307 atoms): 1,076 to 1,894 s each on 16 vCPUs (AMD EPYC, Intel Xeon).", "r²SCAN relaxation of the stack in our DFT code, 10 runs (397 atoms): 549 to 1,030 s each on 16 vCPUs (Intel Xeon)."]}